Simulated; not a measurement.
{"formula": "CaZnF4", "space_group": "I4_1/a", "property": "relaxed structure and formation energy", "method": {"name": "r²SCAN", "program": "dft", "known_error": "On oxides and halides in our tests, it missed measured formation enthalpies by 0.07 eV per atom and volumes by 1% on average. Its competing phases and elements may have used one too. Put on one zero, their energies agreed within 0.13 meV per atom in nine of ten, but about one magnetic run in fifty ended in another state."}, "notes": ["A learned potential took the relaxation's first steps, and DFT finished it. No distortion of lower symmetry was looked for, except any that an order of spins or orbitals brings, so the crystal may be unstable against one.", "The hull is built from a list of measured and predicted phases of these elements, in the same method. Most of those were relaxed by a learned potential and then loosely by DFT, which in a few left the potential's cell as it was.", "The formation energy is relative to fcc Ca, hcp Zn and F₂ molecules.", "The gap of a halide in r²SCAN is typically 25 to 35% too narrow, by our tests."], "caution": "Some of these results are doubtful; see the notes after them.", "values": {"formation_energy_eV_per_atom": -3.405, "energy_above_hull_meV_per_atom": 13, "cohesive_energy_eV_per_atom": 4.58, "band_gap_eV": 6.05, "gap_is_direct": true, "least_direct_gap_eV": 6.05, "density_g_per_cm3": 3.97, "volume_Å3_per_atom": 12.65, "magnetic_order": "none", "dimensions_of_bonding": 3, "is_polar": false, "nearest_neighbours_Å": {"Zn–F": 1.93, "Ca–F": 2.32}, "neighbours": {"Ca": "8 F (4 at 2.32 and 4 at 2.37 Å) [CaF₈ triangular dodecahedron]", "Zn": "4 F at 1.93 Å [ZnF₄ tetrahedron, angles 105 to 119°]", "F": "1 Zn at 1.93 Å and 2 Ca at 2.32 and 2.37 Å"}, "shortest_distances_of_other_pairs_Å": {"Ca–Zn": 3.72, "Ca–Ca": 3.8, "Zn–Zn": 3.8}, "lowest_mixture_of_other_formulas": [{"formula": "CaF2", "space_group": "Fm-3m", "share_of_atoms": 0.5, "formation_energy_eV_per_atom": -4.245, "structure_is_from": "the Materials Project"}, {"formula": "ZnF2", "space_group": "P4_2/mnm", "share_of_atoms": 0.5, "formation_energy_eV_per_atom": -2.591, "structure_is_from": "the Materials Project"}], "energy_above_that_mixture_meV_per_atom": 13}, "measured": ["Measured at an unlisted temperature: a = 5.323 Å and c = 11.012 Å (Naturwissenschaften 52, 538, 1965; COD 1529060). The relaxed volume is 2.7% smaller. In the measured cell, the relaxed fractional coordinates put every atom within 0.12 Å of its measured place.", "Measured: volume 13.00 Å³/atom (diffraction)."], "structure": {"origin_choice": 2, "cell": {"a": 5.256, "c": 10.988}, "sites": [["Ca", "4a", 0, 0.25, 0.125], ["Zn", "4b", 0, 0.25, 0.625], ["F", "16f", 0.1795, 0.0095, 0.2857]], "relaxed_in": "r²SCAN", "before_relaxation": {"source": "a measured one from the Crystallography Open Database", "space_group": "I4_1/a", "origin_choice": 2, "cell": {"a": 5.323, "c": 11.012}, "sites": [["Ca", "4a", 0, 0.25, 0.125], ["Zn", "4b", 0, 0.25, 0.625], ["F", "16f", 0.16, 0.015, 0.283]]}}, "notes_on_the_results": {"notes": ["Through its 8 F, Ca shares edges with 4 Ca, and corners with 8 Zn. Through its 4 F, Zn shares corners with 8 Ca.", "Learned potentials relaxed some other structures of this formula and put them higher, and DFT didn't calculate them, so one may still be lower. The nearest is in space group Cmc2_1, and is estimated to lie about 50 meV per atom higher.", "The relaxed crystal is itself among the listed phases, one from the Materials Project, and the Materials Project or the COD lists a sample in its space group.", "No moments survive from a start with parallel spins.", "The band gap is direct, at Γ."]}, "run_times": {"relaxation_and_ground_state": ["r²SCAN single point, 2 runs (12 atoms): 9 s (245 k-points) and 10 s (75 k-points, spin-polarised) on 4 vCPUs (AMD EPYC).", "r²SCAN relaxation (12 atoms, 75 k-points, 5 steps): 6 s on 4 vCPUs (Intel Xeon).", "r²SCAN single point with band energies, 2 runs (12 atoms, 75 k-points): 7 s (bands at 3 k-points) and 10 s (bands at 80 k-points) on 4 vCPUs (AMD EPYC).", "Together these used 2.8 vCPU-minutes."]}}